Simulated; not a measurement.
{"formula": "Ta5Ir4Pd", "space_group": "P4/mmm", "property": "electric field gradients and quadrupole couplings", "method": {"name": "r²SCAN", "program": "our DFT code", "known_error": "These runs use's own PAW data, which differ from the ground state's."}, "notes": ["The gradients are for atoms at rest. Vzz is the tensor's principal value of largest size. A coupling is the size of eQVzz/h, for the isotope's tabulated quadrupole moment Q (Stone, IAEA, INDC(NDS)-0833, 2021). A site's number counts its element's sites in the structure's order.", "Spin–orbit coupling is left out, which can move the gradients at and beside Ta and Ir. In our tests it moved some heavy elements' by next to nothing, and Bi's in Bi₂Se₃ by over half."], "caution": "Some of these results are doubtful; see the notes after them.", "structure": {"cell": {"a": 2.853, "c": 19.524}, "sites": [["Ta", "1a", 0, 0, 0], ["Ta", "2g", 0, 0, 0.1981], ["Ta", "2g", 0, 0, 0.3952], ["Ir", "2h", 0.5, 0.5, 0.0984], ["Ir", "2h", 0.5, 0.5, 0.2977], ["Pd", "1d", 0.5, 0.5, 0.5]], "relaxed_in": "r²SCAN", "starting_structure": "a calculated one from the Alexandria database"}, "values": {"sites": {"Ta1": {"Vzz_1e21_V_per_m2": 1.21, "asymmetry": 0.0, "isotope": "181Ta", "quadrupole_coupling_size_MHz": 93.1, "highest_NQR_line_MHz": 19.9}, "Ta2": {"Vzz_1e21_V_per_m2": 0.53, "asymmetry": 0.0, "isotope": "181Ta", "quadrupole_coupling_size_MHz": 40.4, "highest_NQR_line_MHz": 8.66}, "Ta3": {"Vzz_1e21_V_per_m2": 2.62, "asymmetry": 0.0, "isotope": "181Ta", "quadrupole_coupling_size_MHz": 201, "highest_NQR_line_MHz": 43.1}, "Ir1": {"Vzz_1e21_V_per_m2": 3.16, "asymmetry": 0.0, "Vzz_axis": "along c", "isotope": "191Ir", "quadrupole_coupling_size_MHz": 62.4, "highest_NQR_line_MHz": 31.2}, "Ir2": {"Vzz_1e21_V_per_m2": -1.11, "asymmetry": 0.0, "Vzz_axis": "along c", "isotope": "191Ir", "quadrupole_coupling_size_MHz": 22.0, "highest_NQR_line_MHz": 11.0}, "Pd": {"Vzz_1e21_V_per_m2": -4.35, "asymmetry": 0.0, "isotope": "105Pd", "quadrupole_coupling_size_MHz": 69.5, "highest_NQR_line_MHz": 20.8}}}, "ground_state": {"method": "r²SCAN", "program": "our DFT code", "energy_above_hull_meV_per_atom": 37, "magnetic_order": "none"}, "notes_on_the_results": {"notes": ["At Ir1, a coarser mesh of k-points changes the gradient by 6%.", "By Löwdin's projections in our DFT code, Ir1's d orbitals hold 7.92 electrons, and dxy + dx²−y² − (dxz + dyz)/2 − dz² is 0.00, with z along the axis of Vzz; Ir2's d orbitals hold 7.89 electrons, and dxy + dx²−y² − (dxz + dyz)/2 − dz² is +0.03, with z along the axis of Vzz. These counts move charge from anions to cations, so they compare only between sites with like neighbours, and to about 0.03 electron. A positive imbalance makes Vzz more positive, but uneven p orbitals, which aren't counted, often outweigh it.", "The gradient at Pd is what is left of large parts that cancel. In our repeats of gradients over 0.3 × 10²¹ V/m² that passed our other checks, our DFT code's and VASP's sizes differed by over a quarter at 3 of 36 sites of Pd.", "The gradient at Ir1 and Ir2 is less sure than the known error says.", "At Ta1, Ta2, Ta3 and Pd, a coarser mesh of k-points may change the gradient by up to a quarter, or by 0.04 × 10²¹ V/m² where it is small."]}, "run_times": {"this_property": ["Our DFT code, r²SCAN single point with electric field gradients (10 atoms, 2,400 k-points): 94 s on 4 vCPUs (Intel Xeon).", "Our DFT code, r²SCAN single point with electric field gradients on a coarser k-mesh as a check (10 atoms, 1,156 k-points): 73 s on 4 vCPUs (Intel Xeon).", "Our DFT code, r²SCAN single point (10 atoms, 576 k-points): 32 s on 4 vCPUs (AMD EPYC).", "Together these used 13 vCPU-minutes."]}}